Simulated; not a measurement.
{"formula": "Sc3GeTe2", "space_group": "C2/c", "property": "optical response and colour of a metal", "method": {"name": "r²SCAN", "program": "dft", "known_error": "In our tests on 21 metals, its reflectance near 633 nm missed the measured one by 4 percentage points in the median, but by 19 to 28 in copper, TiN and AuAl₂, and in an earlier test by 38 in VN."}, "notes": ["The spectrum is that of independent particles, without local fields or spin–orbit coupling. The free electrons' damping isn't calculated, but taken as 0.1 eV. The transitions between bands are smeared by 0.1 eV, and their lifetimes, which would smooth peaks and dips, are left out.", "A reflectance is a flat surface's at normal incidence, and the colour is that of its mirror reflection in daylight. They and ε are means over polarisations. The film is free-standing and has that mean ε, and the sunlight is AM1.5G. The sphere is far smaller than the wavelength, and a value for a range is a mean over photon energy.", "The lowest plasmon is taken as the first energy at which ε₁ rises through zero with an ε₂ under 2, or under 5 if that zero is sharp. The strongest peak of energy loss can lie far higher."], "structure": {"cell": {"a": 7.136, "b": 12.201, "c": 7.039, "beta": 109.74}, "sites": [["Sc", "4c", 0.25, 0.25, 0], ["Sc", "8f", 0.2117, 0.072, 0.4942], ["Ge", "4e", 0, 0.9099, 0.25], ["Te", "4e", 0, 0.2587, 0.25], ["Te", "4e", 0, 0.5808, 0.25]], "relaxed_in": "r²SCAN", "starting_structure": "a calculated one from the Alexandria database"}, "values": {"unscreened_plasma_energy_of_free_electrons_eV": 3.26, "least_unscreened_plasma_energy_over_polarisations_eV": 2.92, "polarisation_of_plasmon_and_onset": "in the direction in which the crystal conducts best", "lowest_plasmon_eV": 0.89, "interband_onset_eV": null, "width_of_clear_window_above_plasmon_eV": 0.0, "reflectance_percent": {"450 nm": 38, "550 nm": 39, "633 nm": 38, "650 nm": 39}, "permittivity_at_633_nm": {"ε1": 7.5, "ε2": 11}, "interband_ε2": {"0.5 eV": 3.2, "0.75 eV": 5.6, "1 eV": 4.8, "1.25 eV": 8.4, "1.5 eV": 11, "2 eV": 11, "3 eV": 10, "5 eV": 8.2}, "colour_CIELAB": {"L*": 69, "a*": -1, "b*": 0, "C*": 1}, "sunlight_absorbed_by_an_opaque_piece_percent": 60, "daylight_through_a_10_nm_film_percent": 36, "width_of_hyperbolic_range_eV": 0.0, "absorption_of_a_small_sphere_in_water_um2_per_um3": {"400 to 700 nm": 14, "700 to 1350 nm": 5.9}, "mean_interband_ε2_from_800_to_2500_nm": 6.7}, "ground_state": {"method": "r²SCAN", "program": "dft", "energy_above_hull_meV_per_atom": 18, "magnetic_order": "none"}, "notes_on_the_results": {"notes": ["The free electrons' plasma energy is 3.26 eV (3.4 nearly perpendicular to the ab plane, 3.4 along b and 2.9 at 8° from a). The plasmon is given for light polarised in the direction in which the crystal conducts best. With the transitions between bands, the lowest plasmon lies at 0.89 eV, where that polarisation's ε₁ rises through zero and ε₂, with the free electrons' part, is 4.0. With such a loss a zero counts only if its width is under a fifth of its energy, and this one's width is 0.16 eV, which depends on the assumed damping.", "Up to 8 eV, the mean ε₂ of the transitions between bands has a local peak of 12 at 2.4 eV. For light polarised in the direction in which the crystal conducts best, the ε₂ of the transitions between bands is already over 1 at 0.3 eV, the lowest energy that is looked at, so no onset is given. It is over 1 at the plasmon, so no clear window, in which it would stay under 1, opens there.", "At 633 nm, depending on the polarisation, the reflectance runs from 36 to 41%, a contrast of 5 points.", "Between 0.5 and 5 eV, a small sphere of it in water absorbs with its most prominent peak at 0.82 eV, where its cross-section for each volume is 14 μm² per μm³ and ε is −3.5 + 4.0i for the polarisation that absorbs most. By 5 eV that cross-section has risen further, to 52. The sphere's plasmon needs ε₁ near −3.5 and a small ε₂.", "From 5.84 eV to 6.65 eV, ε₁ is negative for one polarisation and positive for another, and that is the widest of several such stretches. But to count as hyperbolic it has to be larger in size than ε₂ in both, and no such range is 0.05 eV wide. Within that stretch it comes nearest at 6.54 eV, where ε is −0.64 + 7.1i nearly perpendicular to the ab plane and 0.66 + 7.6i at 3° from a.", "The remaining notes are on the crystal's structure and ground state.", "The crystal lies 18 meV per atom above another structure of this formula, one from Alexandria in space group Fddd."]}, "run_times": {"this_property": ["r²SCAN single point with independent-particle optics (12 atoms, 6×6×6 k-mesh, 111 empty bands): 53 min on 16 vCPUs (AMD EPYC)."]}}